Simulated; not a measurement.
{"material": "amorphous SiO₂/largely crystalline HfO₂ with an oxide layer of 75% Sr and 25% Mo", "family": "dipole layers between amorphous silica and largely crystalline hafnia", "design": {"dopant": "Sr", "codopant": "Mo", "share": 25}, "added_cations_1e14_per_cm2": {"Mo": 1.81, "Sr": 5.44}, "method": "Learned potentials made this structure. NEP89 quenched the two films, and PET-MAD relaxed them, and then, with every mass set to 25 u, melted the middle of the stack at 5000 K, held it at 3200 K for 4.5 ps, cooled it to 1400 K in 9 ps and then to 100 K, and relaxed it. r²SCAN at 500 eV (PAW, Γ point, dipole correction) then relaxed it for up to 12 steps, towards 0.12 eV/Å. Atoms tagged 0 stayed where the potentials put them, and those tagged 2 moved as one body. The undoped stacks' and crystalline oxides' values were calculated beforehand in the DFT code, with the same PAW files. A threshold shift is the vacuum step of a blank, which is the same stack with a layer of HfO₂, less this stack's.", "check_against_measurements": "This method missed its check: for six elements, differences between mean shifts were 0.32 V off, where 0.25 was allowed and predicting no change gives 0.44. That supports a large change's direction, and not its size. The other quantities are unchecked. No measured shift was compared for Mo. Measured with Sr alone, in other stacks: the most negative of five caps of unknown dose (Kirsch et al., Applied Physics Letters, 2008), whose shifts were 0.25 to 0.6 V in size (Sivasubramani et al., VLSI Symposium 2007).", "limits": "There is no silicon channel, gate metal or fixed charge, and the layer was put at the interface by hand. The potentials have no explicit long-range electrostatics. PET-MAD's energies favour large dipoles more than r²SCAN's do, so it probably exaggerates differences between layers. The slab's free faces can set its gap. The melt's height is fixed by an assumed volume for each oxide, which the added thickness mostly repeats.", "note": "This is one small glass. Its step scatters from glass to glass by 0.6 to 1.2 V, depending on the layer, so only the mean of many is a prediction. A state's shares are as the DFT code divides it among the atoms, and another division would give other shares.", "zero_of_the_shifts": "The blank only adds HfO₂ to HfO₂, which should shift nothing, yet its vacuum step lies 0.26 ± 0.05 V from that of the stack with no layer, for an unknown cause. So the zero of these shifts is unsure by about that much, and those from the blank were mostly more negative than the measured ones.", "threshold_shift_of_all_cells_V": {"mean": -0.851, "standard_error": 0.081, "cells": 127, "mean_from_the_stack_with_no_layer": -0.588}, "r2SCAN": {"vacuum_step_hafnia_less_silica_eV": 1.046, "slab_gap_eV": 2.705, "highest_filled_state_shares": {"O": 0.94, "Si": 0.0, "Hf": 0.05, "Sr": 0.01, "Mo": 0.0}, "lowest_empty_state_shares": {"O": 0.4, "Si": 0.04, "Hf": 0.02, "Sr": 0.01, "Mo": 0.53}, "threshold_shift_V": -2.654, "largest_force_left_eV_per_angstrom": 0.071, "dopants": {"Mo": {"effective_coordination_number": 4.09, "oxygen_bond_angstrom": 1.804, "share_of_its_oxygens_on_Si": 0.22, "share_of_its_oxygens_on_Hf": 0.33}, "Sr": {"effective_coordination_number": 5.84, "oxygen_bond_angstrom": 2.549, "share_of_its_oxygens_on_Si": 0.33, "share_of_its_oxygens_on_Hf": 0.53}}, "Si_O_Si_bridges": 44, "oxygens_on_one_Si": 7, "O_O_bonds": 0}, "structure_from_the_learned_potentials": {"cell_angstrom": [10.5, 10.5, 30.0], "elements": "O O O Si O Si O Si O O O Si Si O Si O Si O O Si O O O Si Si O O O Si Si O Si O Si O Si O Si O Si O O Si O Si O O O O Si O O O O O O O O O O Si O Si O Si O O O O O Si O Hf Hf O Hf O O O O O O Hf O Hf Hf O Hf O Hf O O O O O Hf Hf Hf O O Hf O Hf O O O O Hf Hf O O O Hf O O O Hf O O Hf O O O Hf O O O O O O Hf O Hf O O O Hf O O Hf O O Hf O O O O Sr Sr O Sr O O Sr O O Mo O Sr O O O Mo Sr", "tags": "11101001101000111110100100000011100101010110010010110101001111001000111022211212212212111122111211121212112121212212112221222121211121221212122111111111111111111111", "positions_angstrom": [[2.779, 5.82, 10.2], [2.203, 3.102, 10.366], [4.526, 0.251, 10.041], [3.048, 6.274, 8.702], [5.822, 5.759, 10.067], [3.704, 4.766, 6.236], [3.866, 1.414, 7.747], [3.325, 0.061, 11.091], [9.623, 9.648, 14.496], [5.513, 8.206, 5.622], [6.673, 4.448, 12.338], [8.765, 9.824, 6.554], [5.03, 0.634, 8.564], [2.208, 0.648, 5.798], [2.646, 8.441, 13.12], [5.618, 7.242, 12.771], [5.632, 7.176, 9.253], [7.485, 9.126, 12.494], [8.702, 1.385, 9.971], [8.962, 6.721, 6.746], [3.607, 9.329, 12.098], [8.94, 5.704, 8.025], [10.147, 10.12, 5.71], [2.281, 5.593, 11.708], [7.987, 1.631, 8.541], [7.657, 6.452, 5.775], [0.04, 3.918, 9.182], [5.44, 9.821, 7.672], [5.764, 9.775, 6.065], [8.961, 4.293, 8.822], [2.092, 2.657, 18.785], [6.691, 7.992, 11.77], [0.007, 8.492, 10.068], [3.611, 1.467, 6.146], [2.461, 5.691, 5.633], [7.062, 5.303, 11.027], [8.666, 0.412, 7.744], [9.071, 1.617, 11.518], [1.766, 6.825, 7.88], [0.955, 9.456, 9.362], [6.324, 6.992, 7.819], [8.111, 4.406, 10.179], [3.447, 2.989, 11.433], [6.371, 1.542, 8.614], [6.106, 6.777, 6.214], [9.792, 0.366, 12.258], [8.414, 3.063, 7.892], [5.112, 5.533, 5.81], [1.981, 10.327, 10.201], [1.471, 6.856, 6.271], [6.14, 8.327, 10.268], [1.291, 9.371, 13.135], [4.819, 0.511, 5.47], [0.764, 5.045, 11.528], [8.879, 8.308, 7.15], [5.054, 2.881, 11.193], [3.632, 4.993, 7.857], [3.628, 3.132, 5.824], [2.173, 7.012, 12.454], [10.233, 2.74, 11.549], [0.162, 0.005, 13.674], [7.772, 6.71, 11.468], [1.202, 9.896, 6.216], [1.726, 8.403, 5.737], [6.235, 2.865, 12.423], [1.096, 9.805, 7.821], [4.09, 7.516, 8.9], [7.354, 10.024, 5.738], [7.648, 2.014, 12.201], [3.178, 4.349, 12.35], [0.672, 3.666, 10.644], [10.402, 6.494, 6.004], [4.125, 9.469, 24.096], [9.382, 9.464, 24.108], [5.272, 0.716, 24.53], [3.015, 9.53, 20.426], [1.674, 4.169, 20.914], [0.346, 2.464, 22.712], [9.71, 2.363, 19.174], [5.597, 5.968, 22.711], [5.268, 4.218, 24.526], [1.748, 7.835, 20.845], [4.121, 5.965, 24.096], [8.128, 2.464, 22.525], [7.922, 9.348, 20.376], [1.463, 0.716, 22.994], [6.943, 4.264, 20.898], [2.895, 8.326, 16.483], [6.282, 9.427, 18.951], [8.267, 6.0, 20.262], [0.348, 9.466, 22.713], [8.123, 5.967, 22.525], [4.401, 1.755, 17.334], [9.207, 7.79, 20.478], [7.988, 6.594, 14.55], [1.458, 7.714, 22.99], [8.112, 2.718, 20.455], [3.162, 2.499, 20.434], [6.974, 6.167, 18.689], [2.832, 0.72, 24.469], [5.885, 0.903, 18.331], [0.025, 7.71, 24.524], [2.947, 5.907, 20.391], [5.267, 7.716, 24.527], [5.39, 5.71, 15.377], [4.259, 0.798, 19.89], [8.086, 0.716, 24.487], [5.635, 7.547, 18.905], [4.122, 2.465, 24.098], [1.872, 0.668, 20.888], [2.871, 5.962, 22.507], [9.692, 5.795, 18.668], [1.459, 4.214, 22.991], [2.877, 9.477, 22.508], [4.101, 4.265, 19.945], [5.603, 9.469, 22.717], [9.009, 1.141, 17.695], [9.08, 10.023, 18.861], [2.828, 4.217, 24.464], [9.38, 2.461, 24.108], [0.343, 5.963, 22.708], [6.755, 7.67, 20.86], [8.082, 7.716, 24.482], [6.713, 4.216, 23.007], [0.025, 4.213, 24.526], [1.911, 5.616, 18.757], [2.875, 2.464, 22.508], [0.457, 0.944, 17.1], [2.829, 7.718, 24.459], [2.978, 10.276, 16.05], [2.381, 0.972, 17.563], [0.128, 3.812, 17.09], [9.377, 5.962, 24.107], [7.225, 0.77, 20.877], [8.082, 4.215, 24.481], [8.132, 9.474, 22.526], [0.356, 4.177, 19.201], [0.029, 0.713, 24.528], [4.251, 7.227, 17.475], [6.717, 0.717, 23.011], [2.442, 9.528, 18.47], [5.602, 2.466, 22.718], [6.712, 7.717, 23.008], [0.911, 1.32, 14.201], [7.218, 2.305, 18.663], [3.329, 8.091, 14.494], [6.108, 8.476, 15.403], [9.687, 7.969, 12.432], [3.546, 1.396, 14.495], [0.219, 4.111, 14.499], [9.857, 5.96, 16.198], [1.149, 7.547, 16.52], [4.145, 7.614, 20.227], [3.773, 4.322, 17.392], [3.145, 1.432, 11.989], [5.642, 2.237, 13.739], [6.252, 6.965, 14.566], [2.22, 2.63, 16.031], [7.436, 0.216, 14.502], [9.176, 2.025, 15.654], [7.208, 0.471, 16.886], [9.457, 4.318, 20.686], [0.358, 2.774, 15.596], [0.338, 8.059, 18.829]]}, "structure_after_r2SCAN": {"cell_angstrom": [10.5, 10.5, 30.0], "elements": "O O O Si O Si O Si O O O Si Si O Si O Si O O Si O O O Si Si O O O Si Si O Si O Si O Si O Si O Si O O Si O Si O O O O Si O O O O O O O O O O Si O Si O Si O O O O O Si O Hf Hf O Hf O O O O O O Hf O Hf Hf O Hf O Hf O O O O O Hf Hf Hf O O Hf O Hf O O O O Hf Hf O O O Hf O O O Hf O O Hf O O O Hf O O O O O O Hf O Hf O O O Hf O O Hf O O Hf O O O O Sr Sr O Sr O O Sr O O Mo O Sr O O O Mo Sr", "tags": "11101001101000111110100100000011100101010110010010110101001111001000111022211212212212111122111211121212112121212212112221222121211121221212122111111111111111111111", "positions_angstrom": [[2.774, 5.858, 10.211], [2.179, 3.138, 10.388], [4.502, 0.287, 10.04], [3.048, 6.274, 8.702], [5.824, 5.784, 10.065], [3.704, 4.766, 6.236], [3.866, 1.414, 7.747], [3.297, 0.144, 11.109], [9.536, 9.759, 14.477], [5.513, 8.206, 5.622], [6.654, 4.487, 12.328], [8.765, 9.824, 6.554], [5.03, 0.634, 8.564], [2.208, 0.648, 5.798], [2.574, 8.554, 13.142], [5.489, 7.361, 12.728], [5.632, 7.193, 9.256], [7.404, 9.219, 12.467], [8.722, 1.404, 9.954], [8.962, 6.721, 6.746], [3.528, 9.369, 12.057], [8.94, 5.704, 8.025], [10.147, 10.12, 5.71], [2.266, 5.668, 11.73], [7.987, 1.631, 8.541], [7.657, 6.452, 5.775], [0.04, 3.918, 9.182], [5.44, 9.821, 7.672], [5.764, 9.775, 6.065], [8.961, 4.293, 8.822], [1.747, 3.107, 18.712], [6.628, 8.056, 11.773], [-0.015, 8.596, 10.088], [3.611, 1.467, 6.146], [2.461, 5.691, 5.633], [7.064, 5.351, 11.04], [8.666, 0.412, 7.744], [9.044, 1.674, 11.511], [1.766, 6.825, 7.88], [0.941, 9.554, 9.385], [6.324, 6.992, 7.819], [8.108, 4.458, 10.173], [3.428, 3.047, 11.449], [6.371, 1.542, 8.614], [6.106, 6.777, 6.214], [9.766, 0.43, 12.238], [8.414, 3.063, 7.892], [5.112, 5.533, 5.81], [1.952, 10.469, 10.188], [1.471, 6.856, 6.271], [6.143, 8.364, 10.234], [1.221, 9.482, 13.134], [4.819, 0.511, 5.47], [0.757, 5.11, 11.514], [8.879, 8.308, 7.15], [5.023, 2.96, 11.144], [3.632, 4.993, 7.857], [3.628, 3.132, 5.824], [2.166, 7.08, 12.491], [10.181, 2.82, 11.553], [0.102, 0.133, 13.702], [7.721, 6.77, 11.507], [1.202, 9.896, 6.216], [1.726, 8.403, 5.737], [6.2, 2.91, 12.379], [1.096, 9.805, 7.821], [4.09, 7.516, 8.9], [7.354, 10.024, 5.738], [7.601, 2.065, 12.134], [3.148, 4.403, 12.369], [0.657, 3.716, 10.663], [10.402, 6.494, 6.004], [3.721, 9.893, 24.064], [8.978, 9.888, 24.076], [4.868, 1.14, 24.498], [2.539, 9.86, 20.394], [1.279, 4.559, 20.868], [-0.058, 2.888, 22.68], [9.407, 2.695, 19.265], [5.193, 6.392, 22.679], [4.864, 4.643, 24.494], [1.301, 8.254, 20.788], [3.717, 6.389, 24.064], [7.724, 2.888, 22.494], [7.534, 9.768, 20.343], [1.059, 1.14, 22.962], [6.567, 4.674, 20.851], [2.566, 8.661, 16.518], [5.92, 9.842, 18.882], [7.879, 6.388, 20.221], [-0.056, 9.89, 22.681], [7.719, 6.392, 22.493], [4.182, 2.203, 17.152], [8.794, 8.189, 20.405], [7.666, 6.692, 14.582], [1.054, 8.139, 22.958], [7.746, 3.127, 20.433], [2.732, 2.922, 20.399], [6.574, 6.578, 18.666], [2.428, 1.145, 24.437], [5.606, 1.331, 18.235], [-0.379, 8.134, 24.492], [2.538, 6.309, 20.36], [4.863, 8.14, 24.495], [5.038, 5.93, 15.386], [3.697, 1.222, 19.537], [7.682, 1.14, 24.455], [5.266, 7.967, 18.929], [3.718, 2.889, 24.066], [1.501, 1.087, 20.845], [2.467, 6.386, 22.475], [9.295, 6.142, 18.584], [1.055, 4.638, 22.959], [2.473, 9.901, 22.477], [3.709, 4.691, 19.942], [5.199, 9.893, 22.685], [8.766, 1.543, 17.705], [8.727, 10.433, 18.848], [2.424, 4.641, 24.433], [8.976, 2.886, 24.076], [-0.061, 6.387, 22.676], [6.343, 8.109, 20.823], [7.678, 8.14, 24.45], [6.309, 4.64, 22.976], [-0.379, 4.637, 24.494], [1.514, 6.007, 18.719], [2.471, 2.888, 22.476], [0.235, 1.288, 17.174], [2.425, 8.142, 24.427], [2.784, 10.612, 16.101], [2.194, 1.323, 17.646], [-0.339, 4.007, 17.058], [8.973, 6.386, 24.075], [6.778, 1.195, 20.808], [7.678, 4.639, 24.45], [7.728, 9.898, 22.494], [-0.028, 4.539, 19.158], [-0.375, 1.137, 24.497], [3.89, 7.541, 17.496], [6.313, 1.141, 22.979], [2.035, 9.802, 18.416], [5.198, 2.89, 22.686], [6.308, 8.141, 22.976], [0.794, 1.475, 14.212], [6.94, 2.729, 18.591], [3.221, 8.308, 14.552], [5.934, 8.681, 15.404], [9.605, 8.159, 12.446], [3.453, 1.795, 14.66], [-0.022, 4.302, 14.466], [9.576, 6.186, 16.152], [0.847, 7.837, 16.414], [3.724, 8.026, 20.212], [3.473, 4.786, 17.4], [3.15, 1.5, 12.024], [5.588, 2.276, 13.676], [5.965, 7.153, 14.589], [1.925, 2.96, 16.052], [7.314, 0.339, 14.55], [8.976, 2.109, 15.545], [6.947, 0.85, 16.852], [9.084, 4.736, 20.643], [0.104, 2.976, 15.588], [-0.104, 8.424, 18.716]]}, "run_times": ["melt and quench of 2 cells with the learned potential PET-MAD, 64 runs (164 atoms): 2,013 to 4,847 s each on 4 vCPUs (AMD EPYC, Intel Xeon).", "r²SCAN relaxation, 128 runs (164 atoms): 104 to 1,006 s each on 16 vCPUs (AMD EPYC, Intel Xeon).", "HSE06 single point, 4 runs (164 atoms): 482 to 941 s each on 16 vCPUs (AMD EPYC, Intel Xeon)."]}